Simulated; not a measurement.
{"formula": "HfV2", "space_group": "Fd-3m", "property": "relaxed structure and ground state", "method": {"name": "optB86b-vdW", "program": "VASP 6.6.1", "in_general": "The crystal is relaxed with density functional theory in VASP, a plane-wave PAW code, using optB86b-vdW, a nonlocal van der Waals functional, with spin. DFT starts from a learned potential's guess (PET-MAD or PET-OMat) where that lies near the starting structure, and from the starting structure too where the guess goes far. A few collinear magnetic orders are tried wherever a moment survives, and the relaxation keeps the starting symmetry unless such an order lowers it. All this is at 0 K, for perfectly ordered crystals, without zero-point energy, spin–orbit coupling or a Hubbard U. VASP gives the energies, forces and stresses, and our own optimiser moves the atoms and the cell, with the stress corrected for the finite cutoff."}, "structure": {"origin_choice": 2, "cell": {"a": 7.25}, "sites": [["Hf", "8a", 0.125, 0.125, 0.125], ["V", "16d", 0.5, 0.5, 0.5]], "relaxed_in": "optB86b-vdW", "starting_structure": "a measured one from the Crystallography Open Database", "before_relaxation": {"space_group": "Fd-3m", "origin_choice": 2, "cell": {"a": 7.387}, "sites": [["Hf", "8a", 0.125, 0.125, 0.125], ["V", "16d", 0.5, 0.5, 0.5]]}}, "values": {"volume_Å3_per_atom": 15.88, "density_g_per_cm3": 9.77, "formation_energy_eV_per_atom": 0.033, "band_gap_eV": 0.0, "magnetic_order": "none"}, "measured": ["Measured at an unlisted temperature: a = 7.387 Å (Rapp and Benediktsson, Physics Letters A 74, 449, 1979; COD 1538991). The relaxed volume is 5.5% smaller."], "notes_on_the_results": {"notes": ["Relaxed HfV₂: space group Fd-3m, 6 atoms in the primitive cell, 15.88 Å³ per atom, 9.77 g/cm³", "Neighbours: Hf has 12 V at 3.01 Å and 4 Hf at 3.14 Å. V has 6 V at 2.56 Å and 6 Hf at 3.01 Å [icosahedron].", "Formation energy: 0.033 eV per atom, from hcp Hf (space group P6_3/mmc) and bcc V (space group Im-3m).", "Magnetism: no moments. No lower state came from starting with parallel or opposed spins. The first, coarse run had moments, which died in the relaxation.", "Band gap (optB86b-vdW): none, so it is a metal. The density of states at the Fermi level, averaged over about 0.1 eV, is 2.20 per eV per atom."]}, "run_times": {"this_calculation": ["VASP, optB86b-vdW single point, 10 runs: from 27 s (6 atoms, 6×6×6 k-mesh, light settings) to 2.5 min (12 atoms, 108 k-points, spin-polarised, light settings) on 16 vCPUs (AMD EPYC), summing to 15 min.", "The learned potential PET-OMat, finite-difference Hessian to precondition DFT's relaxation, 2 runs (6 atoms): 8 to 11 s each on 4 vCPUs (AMD EPYC).", "VASP, optB86b-vdW relaxation, 2 runs (6 atoms, 6×6×6 k-mesh, spin-polarised, 3 steps): 2.8 to 3.5 min each on 16 vCPUs (AMD EPYC).", "VASP, optB86b-vdW single point with band energies (6 atoms, 8×8×8 k-mesh, bands at 51 k-points): 1.7 min on 16 vCPUs (AMD EPYC).", "Together these used 6.1 vCPU-hours."]}}